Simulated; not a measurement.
{"formula": "GaSbO4", "space_group": "I4_1md", "property": "lattice thermal conductivity", "of": {"temperature_K": 600}, "method": {"name": "the phonons' Boltzmann equation with three-phonon, four-phonon and isotope scattering, and wave-like tunnelling between branches, on forces from r²SCAN", "program": "The DFT code, phono3py 4.13 and FourPhonon 1.3, with our own scripts for the force constants", "known_error": "In our test of r²SCAN near 300 K on 44 crystals that are bonded in three dimensions, it lay typically 13% above single crystals' measured values and 50% above polycrystals', and one in ten was off by a factor of 2."}, "notes": ["The conductivity is a mean over directions, for the perfect lattice as it is at 0 K, whether or not that survives to this temperature.", "The force constants were fitted to the forces in 118 randomly displaced supercells, with Born charges found by perturbation theory with r²SCAN.", "The strongest bonds set the cubic forces' share, which says little of a loosely held atom.", "The carriers' medians are weighted by the heat that each mode carries, and that of the free path needn't be the product of the other two. These medians follow whichever modes still carry the heat, so more scattering can raise them.", "Branches are counted from the lowest at each wavevector.", "The phonons' mesh has 686 wavevectors, and a listed mode's share of the heat is that of all its equivalent wavevectors together. The modes nearest Γ also stand for the longer waves that the mesh misses, so their shares, and those of the lowest frequencies, depend on the mesh.", "Tunnelling between branches is in the conductivity, and is left out of the shares of the heat and of the medians.", "The crystal is taken as perfectly ordered, and any mixing of its elements on one kind of site, as in a solid solution, would usually lower the conductivity, and greatly if their masses differ widely.", "An element's sites are numbered in the order in which the structure lists them.", "Wavevectors q are in the reciprocal axes of the conventional cell.", "The values leave out spin–orbit coupling.", "The remaining notes are on the crystal's structure and ground state.", "The gap in r²SCAN is typically 20 to 30% too narrow, by our tests."], "structure": {"cell": {"a": 6.509, "c": 6.091}, "sites": [["Ga", "4a", 0, 0, 0], ["Sb", "4a", 0, 0, 0.4858], ["O", "8b", 0, 0.1917, 0.7418], ["O", "8b", 0, 0.1976, 0.2445]], "relaxed_in": "r²SCAN", "starting_structure": "a calculated one from the Open Quantum Materials Database"}, "values": {"conductivity_W_per_m_K": 11, "conductivity_by_axis_W_per_m_K": {"a": 11, "b": 11, "c": 13}, "isotopically_pure_conductivity_W_per_m_K": 11, "conductivity_in_100_nm_grains_W_per_m_K": 8.0, "conductivity_by_axis_within_one_100_nm_grain_W_per_m_K": {"a": 7.5, "b": 7.5, "c": 9.0}, "frequency_below_which_heat_is_carried_in_100_nm_grains_cm-1": {"50%": 120, "90%": 277}, "percent_of_heat_by_the_lowest_three_branches_in_100_nm_grains": 63, "lattice_thermal_diffusivity_mm2_per_s": 3.2, "isochoric_heat_capacity_MJ_per_m3_K": 3.5, "heat_carriers": {"median_free_path_nm": 27, "median_speed_km_per_s": 3.9, "median_lifetime_ps": 6.5, "percent_of_heat_capacity_that_carries_half_the_heat": 1.3}, "frequency_below_which_heat_is_carried_cm-1": {"50%": 97, "90%": 230}, "percent_of_heat_by_frequency_cm-1": {"0 to 50": 19, "50 to 100": 34, "100 to 150": 23, "150 to 200": 10, "200 to 250": 6, "250 to 300": 3, "300 to 350": 2, "over 350": 3}, "percent_of_heat_by_branch": {"1": 32, "2": 22, "3": 19, "4": 2, "5": 5, "6": 4, "7 to 36": 16}, "modes_that_carry_the_most_heat": [{"branch": 1, "at": "q = (1/7, 0, 0)", "equivalent_wavevectors": 4, "frequency_cm-1": 21, "speed_km_per_s": 2.8, "lifetime_ps": 190, "percent_of_heat": 4.8}, {"branch": 3, "at": "q = (1/7, 0, 1/7)", "equivalent_wavevectors": 8, "frequency_cm-1": 83, "speed_km_per_s": 7.6, "lifetime_ps": 11, "percent_of_heat": 3.5}, {"branch": 2, "at": "q = (1/7, 0, 0)", "equivalent_wavevectors": 4, "frequency_cm-1": 30, "speed_km_per_s": 4.0, "lifetime_ps": 64, "percent_of_heat": 3.3}, {"branch": 3, "at": "q = (0, 0, 1/7)", "equivalent_wavevectors": 2, "frequency_cm-1": 64, "speed_km_per_s": 8.1, "lifetime_ps": 27, "percent_of_heat": 3.1}, {"branch": 1, "at": "q = (1/7, 0, 1/7)", "equivalent_wavevectors": 8, "frequency_cm-1": 38, "speed_km_per_s": 3.7, "lifetime_ps": 38, "percent_of_heat": 3.0}, {"branch": 3, "at": "q = (1/7, 1/7, 1/7)", "equivalent_wavevectors": 8, "frequency_cm-1": 93, "speed_km_per_s": 7.2, "lifetime_ps": 9.3, "percent_of_heat": 2.4}, {"branch": 3, "at": "q = (1/7, 0, 0)", "equivalent_wavevectors": 4, "frequency_cm-1": 59, "speed_km_per_s": 7.9, "lifetime_ps": 12, "percent_of_heat": 2.3}, {"branch": 2, "at": "q = (1/7, 0, 1/7)", "equivalent_wavevectors": 8, "frequency_cm-1": 49, "speed_km_per_s": 4.5, "lifetime_ps": 14, "percent_of_heat": 1.6}], "heat_capacity_weighted_anharmonic_linewidth_percent_of_frequency": 2.5, "cubic_forces_at_classical_thermal_displacements_percent_of_harmonic": 17, "four_phonon_percent_of_heat_carrying_phonons_scattering": 6, "tunnelling_percent_of_conductivity": 6}, "ground_state": {"method": "r²SCAN", "program": "dft", "energy_above_hull_meV_per_atom": 0, "magnetic_order": "none"}, "notes_on_the_results": {"notes": ["The conductivity would be 6% higher without four-phonon scattering, and 2% higher in the relaxation-time approximation.", "Our own correction for the longest sound waves, which phono3py's mesh samples poorly, gives 12% of the conductivity.", "The grains' walls are taken to scatter every phonon. The conductivity in grains includes 0.72 W/(m K) of tunnelling, which was calculated again with the walls' scattering added to the modes' widths. The values by axis within one grain include tunnelling.", "Tunnelling isn't calculated again for the mean values without four-phonon scattering and with one isotope of each element, but is held at 0.72 W/(m K).", "By the fitted force constants, the lowest optical mode at Γ is 131 cm⁻¹, moving the atoms mostly perpendicular to c, with 44% of its kinetic energy on Ga, 35% on Sb and 21% on O (13% on O2); and the lowest mode of the waves that double the cell, at the zone-boundary point q = (0, 0, 1), is 102 cm⁻¹, moving the atoms mostly perpendicular to c, with 58% of its kinetic energy on Sb, 31% on Ga and 11% on O. A mode can be low because its atoms are heavy, so these shares needn't show which atom is held most loosely.", "A separate calculation of its harmonic spectrum, by frozen waves, found no imaginary mode at its own wavevectors."]}, "run_times": {"this_property": ["Drawing of randomly displaced supercells: 1 s on 4 vCPUs (AMD EPYC).", "r²SCAN single point, 86 runs: from 7 s (48 atoms, 12 k-points) to 28 s (60 atoms, 36 k-points) on 16 vCPUs (AMD EPYC), summing to 15 min.", "r²SCAN single point, 36 runs: from 13 s (36 atoms, 12 k-points) to 26 s (36 atoms, 18 k-points) on 4 vCPUs (AMD EPYC), summing to 11 min.", "r²SCAN DFPT permittivity and Born charges with their ground state (12 atoms, 5×5×5 k-mesh, further k-points of its own for the field's response): 20 s on 16 vCPUs (AMD EPYC).", "phono3py and FourPhonon, phonon Boltzmann transport with three-phonon scattering and randomly sampled four-phonon processes, after a fit of force constants to given forces (12 atoms, 686 three-phonon q-points): 3.0 min on 16 vCPUs (AMD EPYC).", "Together these used 5.6 vCPU-hours."]}}